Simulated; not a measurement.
{"formula": "GdCrO3", "space_group": "Pnma", "property": "phonon spectrum", "method": {"name": "harmonic phonons by finite displacements in r²SCAN+U", "program": "The DFT code for the forces and phonopy 4.13 for the interpolation, with our own scripts for the force constants and sums", "known_error": "In our tests of r²SCAN on magnetic insulators, mostly with a U, the highest optical frequency at Γ, without any longitudinal shift, was typically 1% from the measured one and at worst 35% (17 crystals), and the entropy, which lacks the spins' part, up to 22% too low (4)."}, "notes": ["The force constants are from frozen waves at 8 distinct wavevectors, on a superlattice that is at least 10 Å across.", "Its magnetic state has less symmetry than its space group, as has any distortion that comes with it, which can split modes, and where it makes two kinds of one named point, the softer is listed.", "The LO–TO splitting is from Born charges and ε∞ found by perturbation theory with PBEsol+U, on the crystal as relaxed in PBEsol+U, with a U of 2.8 eV on Cr, so the longitudinal modes and the highest frequency are less sure than the rest.", "The sums over the modes are given whether or not the crystal survives to each temperature, and leave out anharmonicity, thermal expansion and the spins' part.", "An instability between the calculated wavevectors could be missed, as could a weak one to a uniform strain.", "The Debye temperature is that of a Debye spectrum with the same mean frequency, and can lie far from the usual one, which rests on the sound waves.", "The dispersion's lines are in the reciprocal axes of the conventional cell, and run from Γ up to the wave that doubles the primitive cell. A point with * is interpolated, which is least sure for the lowest branches, and can make a real mode imaginary. At ζ = 0 the longitudinal modes have their shift for that direction.", "Wavevectors q are in the reciprocal axes of the conventional cell.", "The remaining notes are on the crystal's structure and ground state.", "In our tests on oxides, the gap in r²SCAN with a U missed measured ones by 0.5 eV on average, and was about as often too wide as too narrow.", "r²SCAN+U can choose the wrong magnetic order, or give one to a crystal that really has none."], "caution": "The crystal's structure or ground state is in some doubt; see the notes after the results.", "structure": {"cell": {"a": 5.536, "b": 7.611, "c": 5.311}, "sites": [["Gd", "4c", 0.0607, 0.25, 0.4848], ["Cr", "4a", 0, 0, 0], ["O", "4c", 0.4705, 0.25, 0.597], ["O", "8d", 0.2019, 0.5503, 0.6986]], "relaxed_in": "r²SCAN+U (U = 1 eV on Cr)", "starting_structure": "a measured one from the Crystallography Open Database"}, "values": {"has_imaginary_modes": false, "highest_frequency_cm-1": 707, "optical_frequencies_at_gamma_cm-1": [91, 108, 108, 122, 132, 132, 139, 157, 158, 174, 179, 187, 201, 202, 238, 251, 257, 283, 287, 304, 318, 318, 321, 324, 330, 353, 364, 365, 368, 370, 372, 386, 387, 393, 411, 416, 434, 449, 462, 467, 469, 469, 496, 522, 526, 534, 534, 550, 554, 556, 557, 557, 562, 568, 672, 684, 706], "frequencies_at_zone_boundary_cm-1": {"q = (0, 1/2, 0)": [71, 71, 78, 78, 113, 113, 115, 115, 138, 138, 146, 146, 181, 181, 196, 196, 238, 238, 258, 258, 283, 283, 308, 308, 313, 313, 330, 330, 360, 360, 362, 362, 377, 377, 390, 390, 394, 394, 433, 433, 466, 466, 467, 467, 510, 510, 523, 523, 527, 527, 546, 546, 560, 560, 564, 564, 689, 689, 699, 699], "q = (1/2, 0, 1/2)": [77, 77, 94, 94, 106, 106, 108, 108, 123, 123, 158, 158, 196, 196, 215, 215, 249, 249, 256, 256, 267, 267, 283, 283, 297, 297, 321, 321, 338, 338, 381, 381, 386, 386, 398, 398, 412, 412, 422, 422, 454, 454, 456, 456, 522, 522, 527, 527, 533, 533, 556, 556, 565, 565, 567, 567, 662, 662, 692, 692], "q = (1/2, 1/2, 1/2)": [86, 86, 86, 86, 104, 104, 104, 104, 138, 138, 138, 138, 231, 231, 231, 231, 247, 247, 247, 247, 262, 262, 262, 262, 310, 310, 310, 310, 354, 354, 355, 355, 400, 400, 400, 400, 414, 414, 414, 414, 452, 452, 452, 452, 527, 527, 527, 527, 546, 546, 546, 546, 567, 567, 567, 567, 685, 685, 685, 685], "q = (1/2, 1/2, 0)": [90, 90, 90, 90, 104, 104, 104, 104, 137, 137, 137, 137, 226, 226, 226, 226, 248, 248, 248, 248, 280, 280, 280, 280, 305, 305, 305, 305, 358, 358, 358, 358, 384, 384, 384, 384, 428, 428, 428, 428, 454, 454, 454, 454, 526, 526, 526, 526, 553, 553, 553, 553, 561, 561, 561, 561, 698, 698, 698, 698], "q = (0, 0, 1/2)": [90, 90, 94, 94, 100, 100, 120, 120, 122, 122, 144, 144, 193, 193, 229, 229, 252, 252, 252, 252, 273, 273, 284, 284, 293, 293, 329, 329, 346, 346, 356, 356, 385, 385, 397, 397, 411, 411, 424, 424, 447, 447, 460, 460, 524, 524, 542, 542, 547, 547, 554, 554, 561, 561, 562, 562, 682, 682, 699, 699], "q = (1/2, 0, 0)": [92, 92, 93, 93, 109, 109, 124, 124, 126, 126, 128, 128, 187, 187, 235, 235, 238, 238, 256, 256, 275, 275, 291, 291, 311, 311, 313, 313, 337, 337, 367, 367, 383, 383, 402, 402, 402, 402, 445, 445, 449, 449, 461, 461, 518, 518, 539, 539, 547, 547, 554, 554, 558, 558, 561, 561, 687, 687, 696, 696], "q = (0, 1/2, 1/2)": [94, 94, 104, 104, 104, 104, 112, 112, 121, 121, 131, 131, 217, 217, 226, 226, 252, 252, 262, 262, 271, 271, 278, 278, 300, 300, 311, 311, 352, 352, 356, 356, 382, 382, 385, 385, 414, 414, 428, 428, 451, 451, 456, 456, 525, 525, 532, 532, 552, 552, 554, 554, 563, 563, 570, 570, 694, 694, 699, 699]}, "dispersion_cm-1": {"(ζ, 0, 0)": {"ζ = 0": [0, 0, 0, 91, 108, 108, 124, 132, 133, 139, 157, 158, 174, 179, 187, 202, 226, 238, 251, 257, 285, 287, 304, 317, 319, 321, 324, 330, 353, 364, 365, 368, 370, 372, 386, 387, 411, 416, 434, 441, 449, 462, 469, 469, 490, 496, 522, 526, 534, 550, 552, 556, 556, 557, 562, 568, 672, 674, 684, 706], "ζ = 1/4*": [55, 56, 80, 95, 108, 111, 122, 127, 128, 135, 141, 146, 175, 198, 199, 223, 225, 240, 249, 253, 279, 281, 302, 304, 314, 318, 325, 328, 339, 357, 364, 367, 371, 380, 389, 393, 407, 411, 438, 445, 452, 458, 459, 467, 500, 504, 536, 537, 537, 548, 551, 555, 555, 556, 562, 569, 678, 679, 687, 706], "ζ = 1/2": [92, 92, 93, 93, 109, 109, 124, 124, 126, 126, 128, 128, 187, 187, 235, 235, 238, 238, 256, 256, 275, 275, 291, 291, 311, 311, 313, 313, 337, 337, 367, 367, 383, 383, 402, 402, 402, 402, 445, 445, 449, 449, 461, 461, 518, 518, 539, 539, 547, 547, 554, 554, 558, 558, 561, 561, 687, 687, 696, 696]}, "(0, ζ, 0)": {"ζ = 0": [0, 0, 0, 91, 108, 108, 122, 132, 133, 139, 157, 158, 179, 187, 201, 201, 218, 238, 251, 257, 283, 287, 304, 317, 318, 321, 324, 330, 363, 365, 368, 370, 372, 372, 386, 387, 393, 411, 416, 449, 462, 467, 469, 469, 484, 496, 522, 526, 534, 534, 550, 555, 557, 557, 562, 568, 672, 678, 684, 706], "ζ = 1/4*": [38, 42, 71, 90, 101, 106, 120, 125, 135, 139, 152, 154, 179, 185, 198, 199, 225, 240, 252, 274, 275, 280, 299, 314, 316, 319, 321, 343, 361, 363, 363, 363, 372, 378, 384, 391, 394, 404, 422, 444, 465, 467, 467, 468, 498, 499, 521, 524, 532, 537, 545, 553, 556, 558, 561, 568, 681, 683, 688, 705], "ζ = 1/2": [71, 71, 78, 78, 113, 113, 115, 115, 138, 138, 146, 146, 181, 181, 196, 196, 238, 238, 258, 258, 283, 283, 308, 308, 313, 313, 330, 330, 360, 360, 362, 362, 377, 377, 390, 390, 394, 394, 433, 433, 466, 466, 467, 467, 510, 510, 523, 523, 527, 527, 546, 546, 560, 560, 564, 564, 689, 689, 699, 699]}, "(0, 0, ζ)": {"ζ = 0": [0, 0, 0, 91, 108, 108, 122, 132, 133, 139, 157, 158, 174, 187, 201, 202, 219, 238, 251, 257, 283, 287, 304, 318, 319, 321, 324, 341, 353, 364, 365, 368, 370, 377, 386, 387, 393, 415, 416, 434, 462, 467, 469, 469, 495, 519, 522, 526, 534, 534, 550, 555, 556, 557, 562, 568, 667, 672, 684, 706], "ζ = 1/4*": [52, 57, 93, 94, 97, 111, 122, 126, 127, 132, 137, 154, 177, 210, 214, 216, 220, 233, 239, 261, 275, 289, 303, 309, 310, 310, 311, 347, 353, 353, 358, 364, 373, 379, 392, 394, 399, 408, 427, 428, 451, 459, 461, 465, 507, 528, 531, 533, 540, 543, 551, 555, 556, 557, 563, 568, 673, 681, 685, 707], "ζ = 1/2": [90, 90, 94, 94, 100, 100, 120, 120, 122, 122, 144, 144, 193, 193, 229, 229, 252, 252, 252, 252, 273, 273, 284, 284, 293, 293, 329, 329, 346, 346, 356, 356, 385, 385, 397, 397, 411, 411, 424, 424, 447, 447, 460, 460, 524, 524, 542, 542, 547, 547, 554, 554, 561, 561, 562, 562, 682, 682, 699, 699]}}, "density_of_states": {"bin_width_cm-1": 40, "percent_of_modes": [0, 2, 11, 7, 2, 7, 8, 9, 5, 10, 6, 7, 2, 14, 4, 0, 1, 6]}, "mean_frequency_cm-1": 355, "mean_frequency_by_element_cm-1": {"Gd": 134, "Cr": 326, "O": 439}, "debye_temperature_of_the_mean_frequency_K": 681, "widest_gap_cm-1": 92, "branch_groups": [{"branches": 12, "range_cm-1": [0, 158], "kinetic_energy_percent": {"Gd": 87}}, {"branches": 32, "range_cm-1": [174, 469], "kinetic_energy_percent": {"O": 64, "Cr": 32}}, {"branches": 12, "range_cm-1": [484, 570], "kinetic_energy_percent": {"O": 91}}, {"branches": 4, "range_cm-1": [662, 707], "kinetic_energy_percent": {"O": 93}}], "zero_point_energy_meV_per_atom": 66.1, "vibrational_free_energy_meV_per_atom": {"50 K": 66, "100 K": 65, "200 K": 56, "298 K": 40, "600 K": -44, "1000 K": -211}, "vibrational_entropy_J_per_K_mol_atoms": {"50 K": 1.1, "100 K": 4.3, "200 K": 11.9, "298 K": 18.8, "600 K": 33.8, "1000 K": 46.0}, "isochoric_heat_capacity_J_per_K_mol_atoms": {"50 K": 2.6, "100 K": 7.2, "200 K": 15.0, "298 K": 19.2, "600 K": 23.2, "1000 K": 24.3}, "isochoric_specific_heat_at_298_K_J_per_g_K": 0.372, "mean_on_site_force_constant_N_per_m": {"Gd": 214, "Cr": 369, "O": 201}, "rms_displacement_along_one_axis_at_298_K_Å": {"Gd": 0.064, "Cr": 0.053, "O": 0.072}, "rms_displacement_along_one_axis_at_0_K_Å": {"Gd": 0.031, "Cr": 0.034, "O": 0.053}, "rms_displacement_by_axis_at_298_K_Å": {"Gd": {"a": 0.062, "b": 0.064, "c": 0.065}, "Cr": {"a": 0.053, "b": 0.052, "c": 0.053}, "O": {"a": 0.072, "b": 0.072, "c": 0.071}}}, "ground_state": {"method": "r²SCAN+U", "program": "dft", "energy_above_hull_meV_per_atom": 0, "magnetic_order": "antiferromagnetic", "kind_of_order_is_decided_in_this_method": false}, "notes_on_the_results": {"notes": ["The optical frequencies at Γ are without the shift of the longitudinal modes, which takes none above the highest.", "The zone's boundary is listed only where a wave doubles the cell. The softest mode there has 73% of its kinetic energy on Gd, 14% on O and 13% on Cr, and moves the atoms mostly along c. Gd moves furthest.", "The forces are those of its calculated antiferromagnetic order at 0 K.", "The remaining notes are on the crystal's structure and ground state.", "The magnetic order is undecided, since the lowest states are too close to rank with confidence."]}, "run_times": {"this_property": ["r²SCAN+U single point, 136 runs (spin-polarised): from 18 s (20 atoms, 64 k-points) to 81 s (40 atoms, 32 k-points) on 16 vCPUs (AMD EPYC), summing to 1.9 h.", "PBEsol+U single point (20 atoms, 36 k-points, spin-polarised): 27 s on 4 vCPUs (AMD EPYC).", "PBEsol+U single point (20 atoms, 200 k-points, spin-polarised): 37 s on 16 vCPUs (AMD EPYC).", "PBEsol+U relaxation (20 atoms, 36 k-points, spin-polarised, 6 steps): 21 s on 16 vCPUs (AMD EPYC).", "PBEsol+U single point with band energies, 4 runs (20 atoms, 200 k-points, spin-polarised): from 33 s (bands at 15 k-points) to 45 s (bands at 62 k-points) on 16 vCPUs (AMD EPYC), summing to 2.7 min.", "PBEsol+U DFPT permittivity and Born charges with their ground state (20 atoms, 72 k-points, further k-points of its own for the field's response, spin-polarised): 67 s on 16 vCPUs (AMD EPYC).", "phonopy, phonon spectrum and thermal properties from given force constants (20 atoms): 6 s on 4 vCPUs (AMD EPYC).", "phonopy, phonon density of states from given force constants (20 atoms): 3 s on 4 vCPUs (AMD EPYC).", "phonopy, phonon dispersion from given force constants (20 atoms): 2 s on 4 vCPUs (AMD EPYC).", "Together these used 31 vCPU-hours."]}}